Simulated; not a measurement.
{"series": "O₂ through sheets with a divacancy", "what_changes": "the sheet", "about": "These values are gathered from the members' own records, and the series may have further members that aren't given here. A pair of members is compared in the methods that have both. The methods disagree on it if two put it in opposite orders, each by more than any stated margin, and it's otherwise too close to tell if one is within that margin. Signs are counted likewise. A percentage is null where the mean size is within the margin. Agreement between methods doesn't show that they're right.", "quantities": [{"quantity": "the lowest unbonded minimum that was found at the opening before any hump of the way through, from above, over the free gas and the empty sheet (negative where it binds), in eV", "methods_and_checks": ["Plane-wave PAW DFT in VASP 6.6.1, on a neutral, free-standing sheet. r²SCAN+rVV10 (in TaS₂ and NbS₂, rev-vdW-DF2) relaxed the minima and paths, which the learned potential PET-MAD-S 1.6 proposed, and the other functionals are single points at its structures. Energies are static, with no zero-point terms. This kind missed four of its five marks against measurements, in r²SCAN+rVV10, one of them only for want of two rates. The barriers out of bilayer silica's cage for Ar, Kr and Xe are 1% under, 11% over and 22% over those that we infer from release temperatures on Ru (Zhong et al., Adv. Funct. Mater. 29, 1806583), so their rise from Ar to Xe is 57% too steep. Ten wells on graphene are 19% deeper in all than values scaled from graphite's, and neon's twice as deep. Three wells' heights are within 4%. Of twelve measured limits on rates through perfect sheets, ten are met, and for two we have no rate. We found no measured barrier for a known vacancy, boundary or hole, so those are unchecked. The search can miss a lower path or minimum. Eight random cases were searched again, harder and from another seed: seven gave the same within 2 meV, and one a top 16% higher. In cells 1.8 times as large, three cases on graphene and h-BN had tops and wells within 7%. The other functionals are at the main one's lattice constant, so part of their spread is strain. In graphene and h-BN, RPBE gains about 0.8 eV for each Å by which the sheet's bonds lengthen in all, which can be most of a low barrier, and rev-vdW-DF2 a third of that. On the chalcogenides that turns the relaxations' noise into up to 0.01 eV, or all of helium's well. "], "members": [{"member": "graphene", "r²SCAN+rVV10": -0.136, "HSE06+D3(BJ)": -0.081, "rev-vdW-DF2": -0.131, "RPBE+D3(0)": -0.095}, {"member": "monolayer h-BN", "r²SCAN+rVV10": -0.124, "HSE06+D3(BJ)": -0.085, "rev-vdW-DF2": -0.111, "RPBE+D3(0)": -0.082}], "agreement": {"margin": 0.02, "all methods": {"on_each_member's_sign": {"agree": 2, "disagree": 0}, "on_each_pair's_order": {"agree": 0, "disagree": 0, "too_close_to_tell": 1}}, "HSE06+D3(BJ) against r²SCAN+rVV10": {"on_each_member's_sign": {"agree": 2, "disagree": 0}, "on_each_pair's_order": {"agree": 0, "disagree": 0, "too_close_to_tell": 1}, "mean_difference": 0.047, "mean_absolute_difference_as_percent_of_the_mean_size": 36.2, "mean_absolute_difference_in_changes_between_members_as_percent_of_their_mean_size": null}, "rev-vdW-DF2 against r²SCAN+rVV10": {"on_each_member's_sign": {"agree": 2, "disagree": 0}, "on_each_pair's_order": {"agree": 0, "disagree": 0, "too_close_to_tell": 1}, "mean_difference": 0.009, "mean_absolute_difference_as_percent_of_the_mean_size": 6.9, "mean_absolute_difference_in_changes_between_members_as_percent_of_their_mean_size": null}, "RPBE+D3(0) against r²SCAN+rVV10": {"on_each_member's_sign": {"agree": 2, "disagree": 0}, "on_each_pair's_order": {"agree": 0, "disagree": 0, "too_close_to_tell": 1}, "mean_difference": 0.0415, "mean_absolute_difference_as_percent_of_the_mean_size": 31.9, "mean_absolute_difference_in_changes_between_members_as_percent_of_their_mean_size": null}}}]}